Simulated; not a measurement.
{"formula": "Mg2FeAsO6", "space_group": "R3", "property": "band gap", "method": {"name": "HSE06, without phonons or spin–orbit coupling", "program": "dft", "known_error": "In our tests on 44 magnetic insulators of 3d metals, HSE06 missed the measured gap, mostly an edge of absorption, by 0.7 eV on average, and was usually too wide."}, "notes": ["Whether the gap is direct is judged in the zone of the magnetic cell, which is twice as large as the crystal's primitive cell and folds its bands.", "Excitations within a partly filled d shell can absorb light far below this gap.", "The remaining notes are on the crystal's structure and ground state.", "r²SCAN+U can choose the wrong magnetic order, or give one to a crystal that really has none."], "values": {"band_gap_eV": 3.68, "gap_type": "indirect", "least_direct_gap_eV": 3.78, "sizes_of_the_largest_moments_within_atomic_spheres_μB": {"Fe": 3.97, "O": 0.13}}, "structure": {"cell": {"a": 5.029, "c": 13.403}, "sites": [["Mg", "3a", 0, 0, 0], ["Mg", "3a", 0, 0, 0.493], ["Fe", "3a", 0, 0, 0.2126], ["As", "3a", 0, 0, 0.7026], ["O", "9b", 0.0042, 0.3775, 0.4366], ["O", "9b", 0.0551, 0.6867, 0.2775]], "relaxed_in": "r²SCAN+U (U = 2.5 eV on Fe)", "starting_structure": "a calculated one from the Alexandria database"}, "ground_state": {"method": "r²SCAN+U", "program": "dft", "energy_above_hull_meV_per_atom": 80, "band_gap_eV": 2.63, "magnetic_order": "antiferromagnetic"}, "run_times": {"this_property": ["HSE06 single point with band energies (20 atoms, 32 k-points, bands at 3 k-points, spin-polarised): 1.7 min on 16 vCPUs (AMD EPYC)."]}}